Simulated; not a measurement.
{"formula": "YNi4Sb2", "space_group": "P4_2/mnm", "property": "relaxed structure and formation energy", "method": {"name": "r²SCAN", "program": "dft", "known_error": "On compounds other than oxides and halides in our tests, it missed measured formation enthalpies by 0.06 eV per atom and volumes by 1.6% on average. Its competing phases and elements may have used any of our builds. Put on one zero, their energies agreed within 0.13 meV per atom in nine of ten, but about one magnetic run in fifty ended in another state."}, "notes": ["A learned potential took the relaxation's first steps, and DFT finished it. No distortion of lower symmetry was looked for, except any that an order of spins or orbitals brings, so the crystal may be unstable against one.", "The values with spin–orbit coupling rest on a further run, with no atom moved. All the others leave it out.", "The hull is built from a list of measured and predicted phases of these elements, in the same method. Most of those were relaxed by a learned potential and then loosely by DFT, which in a few left the potential's cell as it was.", "In our tests the cohesive energies of 22 transition metals missed by 0.4 eV per atom on average, and a compound carries its elements' errors in proportion.", "The states at the Fermi level are averaged over about 0.1 eV.", "The formation energy is relative to hcp Y (ferromagnetic in r²SCAN, unlike the real metal; the moments lower that metal by about 40 meV per Y atom), ferromagnetic fcc Ni and rhombohedral Sb.", "Our list of phases has no other structure of this formula, so none was compared."], "values": {"formation_energy_eV_per_atom": -0.411, "energy_above_hull_meV_per_atom": 87, "cohesive_energy_eV_per_atom": 4.39, "band_gap_eV": 0.0, "states_at_fermi_level_per_eV_per_atom": 0.65, "unenhanced_sommerfeld_coefficient_mJ_per_K2_per_mol_of_atoms": 1.53, "density_g_per_cm3": 8.37, "volume_Å3_per_atom": 16.08, "magnetic_order": "none", "formation_energy_with_spin_orbit_eV_per_atom": -0.409, "band_gap_with_spin_orbit_eV": 0.0, "states_at_fermi_level_with_spin_orbit_per_eV_per_atom": 0.65, "dimensions_of_bonding": 3, "is_polar": false, "nearest_neighbours_Å": {"Ni–Ni": 2.48, "Ni–Sb": 2.53, "Y–Sb": 2.99}, "neighbours": {"Y": "6 Sb (2 at 2.99 and 4 at 3.06 Å) and 12 Ni (4 at 3.23 and 8 at 3.45 Å)", "Ni": "6 Ni (1 at 2.48, 4 at 2.66 and 1 at 2.87 Å), 3 Sb (2 at 2.53 and 1 at 2.56 Å) and 3 Y (1 at 3.23 and 2 at 3.45 Å) [1 more Sb at 3.28 Å]", "Sb": "6 Ni (4 at 2.53 and 2 at 2.56 Å) and 3 Y (1 at 2.99 and 2 at 3.06 Å)"}, "lowest_mixture_of_other_formulas": [{"formula": "YNiSb", "space_group": "F-43m", "share_of_atoms": 0.429, "formation_energy_eV_per_atom": -0.99, "structure_is_from": "the Materials Project"}, {"formula": "NiSb", "space_group": "P6_3/mmc", "share_of_atoms": 0.286, "formation_energy_eV_per_atom": -0.255, "structure_is_from": "the Materials Project"}, {"formula": "Ni", "share_of_atoms": 0.286}], "energy_above_that_mixture_meV_per_atom": 87}, "structure": {"cell": {"a": 7.494, "c": 4.01}, "sites": [["Y", "2a", 0, 0, 0], ["Ni", "8i", 0.1375, 0.592, 0], ["Sb", "4f", 0.2824, 0.2824, 0]], "relaxed_in": "r²SCAN", "before_relaxation": {"source": "a calculated one from the Alexandria database", "space_group": "P4_2/mnm", "cell": {"a": 7.536, "c": 4.054}, "sites": [["Y", "2a", 0, 0, 0], ["Ni", "8i", 0.1385, 0.593, 0], ["Sb", "4f", 0.283, 0.283, 0]]}}, "notes_on_the_results": {"notes": ["The relaxed crystal is itself among the listed phases, one built by analogy with a form of YNi₄As₂.", "No lower state came from starting with parallel or opposed spins."]}, "run_times": {"relaxation_and_ground_state": ["The learned potential PET-OMat, first guess at the structure, which DFT may not use (14 atoms): 8 s on 4 vCPUs (AMD EPYC).", "r²SCAN single point, 6 runs (14 atoms): from 16 s (160 k-points, light settings) to 46 s (160 k-points, spin-polarised, light settings) on 4 vCPUs (Intel Xeon), summing to 3.2 min.", "r²SCAN single point, 5 runs (14 atoms, 160 k-points, spin-polarised, light settings): 11 to 32 s each on 16 vCPUs, summing to 97 s.", "r²SCAN relaxation (14 atoms, 160 k-points, 5 steps): 16 s on 16 vCPUs (Intel Xeon).", "r²SCAN single point with band energies (14 atoms, 192 k-points, bands at 119 k-points): 8 s on 16 vCPUs (AMD EPYC).", "r²SCAN single point with density of states (14 atoms, 108 k-points, 864-point k-mesh for the density of states): 17 s on 16 vCPUs (Intel Xeon).", "r²SCAN+SOC single point with density of states (14 atoms, 108 k-points, 864-point k-mesh for the density of states): 42 s on 16 vCPUs (Intel Xeon).", "Together these used 61 vCPU-minutes."]}}